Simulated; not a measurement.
{"formula": "YScZr2As4", "space_group": "P2/m", "property": "orbital make-up of the electronic states", "method": {"name": "r²SCAN, with Löwdin's projections of the states", "program": "our DFT code", "known_error": "In our tests on 61 crystals, our DFT code and VASP agreed within 0.05 eV on a centre and 1 point on a share nine times in ten, but another choice of orbitals often changes a share by 10 to 60% of itself, and typically moves a centre by 0.1 eV, or by 0.3 for an early metal's d and 0.7 for a metal's p."}, "notes": ["Our DFT code projects the states on free atoms' orbitals, made orthogonal by Löwdin's method, and our own script averages over energy, so counts and shares are approximate.", "A shell's centre is the mean energy of the middle 80% of its filled states, over all its element's atoms, and its marks are the means around their 10% and 90% points. Its count includes its share of the bonds, so a formally empty shell has one too.", "Energies are from the Fermi level, and states are counted down to −17 eV. A shell may have gaps between its marks, so its centre is a mean and needn't be a level. Weight in a distant band can pull a mark far out, and the centre too.", "Densities of states are of both spins, and are converged to about 5%, except beside narrow peaks and in dips. Those at the Fermi level are averaged over about 0.1 eV, so beside a steep edge they take in its tail.", "The rest of the states lies in shells that aren't named, such as most elements' outer s, or in no orbital, as between the atoms. Most metals' empty p shells aren't projected on, so their neighbours' counts and shares take in part of that weight.", "The d shells of Y and Sc are wide enough to take in part of the neighbours' states, so their weight in the filled states and at the Fermi level can be too high."], "values": {"filled_shells": {"Y 4d": {"electrons_per_atom": 2.2, "centre_eV": null, "lower_mark_eV": null, "upper_mark_eV": -1.1}, "Sc 3d": {"electrons_per_atom": 1.8, "centre_eV": -2.95, "lower_mark_eV": null, "upper_mark_eV": -0.6}, "Zr 4d": {"electrons_per_atom": 2.9, "centre_eV": -3.24, "lower_mark_eV": null, "upper_mark_eV": -0.5}, "As 4s": {"electrons_per_atom": 1.5, "centre_eV": -11.53, "lower_mark_eV": -12.1, "upper_mark_eV": -10.6}, "As 4p": {"electrons_per_atom": 3.9, "centre_eV": -3.53, "lower_mark_eV": -5.0, "upper_mark_eV": -2.1}}, "states_at_the_fermi_level_per_eV_per_atom": 0.44, "mean_states_per_eV_per_atom_in_ranges_from_the_fermi_level": {"−1.5 to 0 eV": 0.19, "−0.3 to 0 eV": 0.36, "0 to 0.3 eV": 0.43, "0 to 1.5 eV": 0.64}, "shares_at_the_fermi_level_percent": {"Zr 4d": 58, "Sc 3d": 14, "As 4p": 13, "Y 4d": 10, "As 4s": 1, "the rest": 4}, "states_at_the_fermi_level_per_eV_per_atom_of_its_element": {"Y 4d": 0.34, "Sc 3d": 0.48, "Zr 4d": 1.01, "As 4s": 0.006, "As 4p": 0.12}}, "structure": {"cell": {"a": 6.763, "b": 3.909, "c": 6.839, "beta": 109.32}, "sites": [["Y", "1a", 0, 0, 0], ["Sc", "1e", 0.5, 0.5, 0], ["Zr", "1f", 0, 0.5, 0.5], ["Zr", "1g", 0.5, 0, 0.5], ["As", "2m", 0.2551, 0, 0.7462], ["As", "2n", 0.2592, 0.5, 0.2586]], "relaxed_in": "r²SCAN", "starting_structure": "a calculated one from the Alexandria database"}, "ground_state": {"method": "r²SCAN", "program": "our DFT code", "energy_above_hull_meV_per_atom": 32, "magnetic_order": "none"}, "notes_on_the_results": {"notes": ["Part of Y 4d lies far down, among the s bands, which pull its lower mark down to −10.2 eV, and can pull its centre too, which comes out at −3.78 eV, so neither is given as a value.", "Part of Sc 3d lies far down, among the s bands, which pull its lower mark down to −7.5 eV, so that isn't given as a value.", "Part of Zr 4d lies far down, among the s bands, which pull its lower mark down to −8.0 eV, so that isn't given as a value.", "Within 1.5 eV of the Fermi level the density of states, per eV and atom and averaged over about 0.1 eV, is highest (1.17) at the upper end of that range. Within 1.5 eV of the Fermi level it is lowest (0.11) at −1.25 eV."]}, "run_times": {"this_property": ["Our DFT code, r²SCAN single point with density of states (8 atoms, 324 k-points, 1,870-point k-mesh for the density of states): 36 s on 16 vCPUs (AMD EPYC)."]}}